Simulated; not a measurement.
{"series": "Bi on C's site in different crystals", "what_changes": "the host, in order of its band gap", "about": "These values are gathered from the members' own records, and the series may have further members that aren't given here. A pair of members is compared in the methods that have both. The methods disagree on it if two put it in opposite orders, each by more than any stated margin, and it's otherwise too close to tell if one is within that margin. Signs are counted likewise. A percentage is null where the mean size is within the margin. Agreement between methods doesn't show that they're right.", "quantities": [{"quantity": "the donor level, at which it stops being positive, in eV below the conduction-band bottom", "methods_and_checks": ["Each member is one guest atom in a supercell at one k-point, corrected for the cell's size, and usually by a larger cell in r²SCAN, which in narrow gaps has four. With VASP its structures were searched for in PBEsol and relaxed in r²SCAN, with rVV10 where that is named. The hybrids HSE06 and DD-RSH-CAM, in our DFT code, start mainly from those and from each other's, and r²SCAN's levels are set against HSE06's band edges, so the three aren't independent. Spin–orbit coupling is left out. Where an element has several sites, members may be on different ones. A value that isn't settled is left out, and the members' own records have further doubts. On 104 measured levels r²SCAN was 14% of the gap off on average, which passed our mark. It missed on 3d metals on a site and in Ge. On 105 measured levels HSE06 was 13% of the gap off on average, which passed our mark. It missed on 3d metals on a site, on interstitials and in Ge. On 98 measured levels DD-RSH-CAM was 16% of the gap off on average, which passed our mark. It missed on 3d metals on a site, on interstitials, in Ge, on single acceptors, on interstitial hydrogen and on 3d metals. The tests of the method as it's run here weren't blind: the calculation, and our rules for which values count, were refined after results on those cases had been seen, though nothing was fitted to them. In earlier blind tests against measurement, all three passed our mark on hydrogen and missed it on single donors, and r²SCAN passed it on 3d metals and missed it on single acceptors. A level in the gap is never negative, so the tally of signs says nothing here."], "members": [{"member": "SiC (F-43m)", "note": "A hydrogen-like model gives it in r²SCAN and HSE06. It isn't settled in DD-RSH-CAM.", "r²SCAN": 0.04, "HSE06": 0.04}, {"member": "SiC (P6_3mc)", "note": "A spread carrier makes it less sure in HSE06. It isn't settled in DD-RSH-CAM.", "r²SCAN": 0.24, "HSE06": 0.25}, {"member": "B4C (Cm)", "note": "It is (+1/−1) in each method.", "r²SCAN": 0.91, "HSE06": 0.95, "DD-RSH-CAM": 1.07}, {"member": "C (Fd-3m)", "r²SCAN": 0.92, "HSE06": 0.73, "DD-RSH-CAM": 0.82}, {"member": "Si2CN4 (Aea2)", "note": "None is counted, though there may be one, in r²SCAN. It isn't settled in HSE06 and DD-RSH-CAM."}], "agreement": {"margin": 0.05, "all methods": {"on_each_member's_sign": {"agree": 3, "disagree": 0, "too_close_to_tell": 1}, "on_each_pair's_order": {"agree": 5, "disagree": 0, "too_close_to_tell": 1}}, "HSE06 against r²SCAN": {"on_each_member's_sign": {"agree": 3, "disagree": 0, "too_close_to_tell": 1}, "on_each_pair's_order": {"agree": 5, "disagree": 0, "too_close_to_tell": 1}, "mean_difference": -0.035, "mean_absolute_difference_as_percent_of_the_mean_size": 11.4, "mean_absolute_difference_in_changes_between_members_as_percent_of_their_mean_size": 21.1}, "DD-RSH-CAM against r²SCAN": {"on_each_member's_sign": {"agree": 2, "disagree": 0}, "on_each_pair's_order": {"agree": 0, "disagree": 0, "too_close_to_tell": 1}, "mean_difference": 0.03, "mean_absolute_difference_as_percent_of_the_mean_size": 14.2, "mean_absolute_difference_in_changes_between_members_as_percent_of_their_mean_size": null}}}, {"quantity": "the acceptor level, at which it turns negative, in eV above the valence-band top", "methods_and_checks": ["Each member is one guest atom in a supercell at one k-point, corrected for the cell's size, and usually by a larger cell in r²SCAN, which in narrow gaps has four. With VASP its structures were searched for in PBEsol and relaxed in r²SCAN, with rVV10 where that is named. The hybrids HSE06 and DD-RSH-CAM, in our DFT code, start mainly from those and from each other's, and r²SCAN's levels are set against HSE06's band edges, so the three aren't independent. Spin–orbit coupling is left out. Where an element has several sites, members may be on different ones. A value that isn't settled is left out, and the members' own records have further doubts. On 104 measured levels r²SCAN was 14% of the gap off on average, which passed our mark. It missed on 3d metals on a site and in Ge. On 105 measured levels HSE06 was 13% of the gap off on average, which passed our mark. It missed on 3d metals on a site, on interstitials and in Ge. On 98 measured levels DD-RSH-CAM was 16% of the gap off on average, which passed our mark. It missed on 3d metals on a site, on interstitials, in Ge, on single acceptors, on interstitial hydrogen and on 3d metals. The tests of the method as it's run here weren't blind: the calculation, and our rules for which values count, were refined after results on those cases had been seen, though nothing was fitted to them. In earlier blind tests against measurement, all three passed our mark on hydrogen and missed it on single donors, and r²SCAN passed it on 3d metals and missed it on single acceptors. A level in the gap is never negative, so the tally of signs says nothing here."], "members": [{"member": "SiC (F-43m)", "note": "None is counted, though there may be one, in r²SCAN and HSE06. It isn't settled in DD-RSH-CAM."}, {"member": "SiC (P6_3mc)", "note": "None was found in r²SCAN and HSE06. It isn't settled in DD-RSH-CAM."}, {"member": "B4C (Cm)", "note": "It is (+1/−1) in each method.", "r²SCAN": 2.89, "HSE06": 2.85, "DD-RSH-CAM": 2.94}, {"member": "C (Fd-3m)", "r²SCAN": 5.16, "HSE06": 5.29, "DD-RSH-CAM": 5.44}, {"member": "Si2CN4 (Aea2)", "note": "It rests on a trapped carrier's orbital in r²SCAN.", "r²SCAN": 2.55, "HSE06": 2.24, "DD-RSH-CAM": 3.38}], "agreement": {"margin": 0.05, "all methods": {"on_each_member's_sign": {"agree": 3, "disagree": 0}, "on_each_pair's_order": {"agree": 2, "disagree": 1}}, "HSE06 against r²SCAN": {"on_each_member's_sign": {"agree": 3, "disagree": 0}, "on_each_pair's_order": {"agree": 3, "disagree": 0}, "mean_difference": -0.0733, "mean_absolute_difference_as_percent_of_the_mean_size": 4.5, "mean_absolute_difference_in_changes_between_members_as_percent_of_their_mean_size": 16.9}, "DD-RSH-CAM against r²SCAN": {"on_each_member's_sign": {"agree": 3, "disagree": 0}, "on_each_pair's_order": {"agree": 2, "disagree": 1}, "mean_difference": 0.387, "mean_absolute_difference_as_percent_of_the_mean_size": 10.9, "mean_absolute_difference_in_changes_between_members_as_percent_of_their_mean_size": 29.9}}}, {"quantity": "formation energy from the elements at 0 K, with the Fermi level in mid-gap, in eV", "methods_and_checks": ["The guest comes from its element at 0 K, and any atom that it replaces returns to its own, so no compound limits their chemical potentials. The Fermi level is in the middle of HSE06's gap, and each method has its own lowest charge there. The elements have r²SCAN's structures and magnetic orders in each method, but for weak moments and moves worth under 0.05 eV, and any change that r²SCAN found in a larger supercell is added in each. Unless it's noted otherwise, the r²SCAN and rev-vdW-DF2 values are VASP's, shifted by our DFT code's difference from it on single points in r²SCAN. The HSE06 value comes from the same code and supercells as its levels, with no dispersion forces. The rev-vdW-DF2 value comes from single points in VASP on r²SCAN's structures and spins, at each charge within 0.5 eV of the lowest in r²SCAN. HSE06's and rev-vdW-DF2's formation energies haven't been checked against measurements."], "members": [{"member": "SiC (F-43m)", "note": "The shift of VASP's values is 0.27 eV downwards.", "r²SCAN": 8.39, "HSE06": 8.06, "rev-vdW-DF2": 8.16}, {"member": "SiC (P6_3mc)", "note": "The shift of VASP's values is 0.26 eV downwards.", "r²SCAN": 8.9, "HSE06": 8.57, "rev-vdW-DF2": 8.67}, {"member": "B4C (Cm)", "note": "The shift of VASP's values is 0.28 eV downwards.", "r²SCAN": 8.56, "HSE06": 8.36, "rev-vdW-DF2": 8.39}, {"member": "C (Fd-3m)", "note": "The shift of VASP's values is 0.43 eV downwards.", "r²SCAN": 18.91, "HSE06": 18.48, "rev-vdW-DF2": 18.67}, {"member": "Si2CN4 (Aea2)", "r²SCAN": 3.83, "rev-vdW-DF2": 3.55}], "agreement": {"margin": 0.1, "all methods": {"on_each_member's_sign": {"agree": 5, "disagree": 0}, "on_each_pair's_order": {"agree": 10, "disagree": 0}}, "rev-vdW-DF2 against r²SCAN": {"on_each_member's_sign": {"agree": 5, "disagree": 0}, "on_each_pair's_order": {"agree": 10, "disagree": 0}, "mean_difference": -0.23, "mean_absolute_difference_as_percent_of_the_mean_size": 2.4, "mean_absolute_difference_in_changes_between_members_as_percent_of_their_mean_size": 0.7}, "HSE06 against r²SCAN": {"on_each_member's_sign": {"agree": 4, "disagree": 0}, "on_each_pair's_order": {"agree": 6, "disagree": 0}, "mean_difference": -0.323, "mean_absolute_difference_as_percent_of_the_mean_size": 2.9, "mean_absolute_difference_in_changes_between_members_as_percent_of_their_mean_size": 2.2}}}]}